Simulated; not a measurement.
{"formula": "RaYbSi4N7", "space_group": "P6_3mc", "property": "refractive index and optical absorption", "method": {"name": "r²SCAN by independent particles, moved to HSE06's gap, without excitons, local fields, phonons or spin–orbit coupling", "program": "dft", "known_error": "We have no test on compounds of ytterbium, and in our tests on 54 other crystals with direct gaps over 1.2 eV, it missed the refractive index measured below the gap by 3% on average."}, "notes": ["Spin–orbit coupling, which is left out, splits a partly filled f shell, and may change the gap and this spectrum markedly.", "The onsets share the error of HSE06's gap. We have no test on such magnets, and in our tests on 44 magnetic insulators of 3d metals HSE06 missed the measured gap by 0.7 eV on average.", "The remaining notes are on the crystal's structure and ground state.", "Nearly all the compounds of Ra from which the hull is built are copies of like elements' compounds, so a missing competing phase is likelier than usual.", "r²SCAN binds trivalent Yb too weakly, by about 0.6 eV for each Yb atom beyond its usual error, and divalent YbCl₂ by 0.4, in our tests against measurement. It also puts Yb's filled 4f levels too high, which narrows the gap of a compound of divalent Yb or closes it.", "Beside the open 4f shell of trivalent Ce, Eu or Yb, the gap in r²SCAN usually opens at the 4f levels, and was 4 to 8 times too narrow in our tests on five oxides.", "r²SCAN can choose the wrong magnetic order, or give one to a crystal that really has none."], "caution": "Some of these results are doubtful; see the notes after them.", "values": {"refractive_index_at_long_wavelengths": 2.04, "electronic_permittivity": 4.17, "refractive_index_at_589_nm": 2.08, "refractive_index_at_589_nm_by_polarisation": {"across c": 2.08, "along c": 2.07}, "birefringence_at_long_wavelengths": 0.019, "birefringence_at_589_nm": 0.024, "abbe_number": 37, "onset_of_direct_absorption_at_1_per_μm_eV": 3.56, "onset_above_band_gap_eV": 0.01, "onset_of_direct_absorption_at_10_per_μm_eV": 4.49, "direct_absorption_at_589_nm_per_μm": 0, "efficiency_of_an_ideal_solar_cell_0.5_μm_thick_by_direct_absorption_percent": 1.0}, "structure": {"cell": {"a": 6.055, "c": 9.87}, "sites": [["Ra", "2b", "1/3", "2/3", 0], ["Yb", "2b", "1/3", "2/3", 0.3741], ["Si", "2a", 0, 0, 0.4523], ["Si", "6c", 0.1743, 0.8257, 0.6844], ["N", "2a", 0, 0, 0.261], ["N", "6c", 0.1533, 0.8467, 0.5117], ["N", "6c", 0.4881, 0.5119, 0.7378]], "relaxed_in": "r²SCAN", "starting_structure": "a guess, made by putting other elements into another crystal's structure, with its cell estimated from like compounds, by learned potentials and a fit to DFT's volumes"}, "ground_state": {"method": "r²SCAN", "program": "dft", "energy_above_hull_meV_per_atom": 0, "magnetic_order": "antiferromagnetic"}, "notes_on_the_results": {"notes": ["The shift to HSE06's gap, of 3.05 eV, is probably set by d or f levels. It would then be false for the other transitions, and this spectrum far from the real one.", "Every transition is moved up by 3.05 eV, which makes the least direct gap 3.56 eV, as in HSE06. That is also its band gap, to within 0.02 eV.", "The transition across r²SCAN's least direct gap is forbidden or nearly so: its Kane energy 2|p|²/m is under 0.01 eV. No transition at that point up to 3.0 eV higher has a mean Kane energy of 1 eV.", "The polarisations' onsets lie close together: their spread, from where one reaches 1 per μm to where all do, is 0.03 eV.", "Up to 11 eV, the mean ε₂, smoothed by 0.1 eV, has peaks of 0.72 at 3.8 eV, 1.1 at 4.6 eV and 0.25 at 6.3 eV.", "The shift exceeds the gap that it corrects, so the strength of the absorption near the edge is uncertain. Where that absorption is strong, the index is uncertain too, even at long wavelengths. In a magnet one shift for all transitions is crude, and those within an ion's own shell, which colour many such crystals, are missing. Its magnetic order, with its orbitals, has less symmetry than the given structure, and so adds to any difference between polarisations. Domains, or warmth, would average that part out. r²SCAN misplaces the f levels of Yb, so the transitions from or to them are unreliable.", "The order of its spins splits polarisations that the given structure makes alike, so the spread of the onsets is unsure, and the birefringence may owe something to that order.", "The remaining notes are on the crystal's structure and ground state.", "The ground state's band edges weren't searched for again with spin–orbit coupling, so its gap with that may be too wide."]}, "run_times": {"this_property": ["HSE06 single point with band energies (52 atoms, 8 k-points, bands at 3 k-points, spin-polarised): 56 min on 32 vCPUs (Intel Xeon).", "r²SCAN single point with independent-particle optics, 2 runs (52 atoms, 60 k-points, spin-polarised): 4.2 min (1 k-point for the optics, 105 empty bands) and 81 min (181 empty bands, k·p interpolation between the k-points) on 16 vCPUs (Intel Xeon).", "Together these used 53 vCPU-hours."]}}